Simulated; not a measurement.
{"formula": "NpBr3", "space_group": "Cmcm", "property": "Mössbauer parameters", "of": {"nucleus": "237Np"}, "method": {"name": "r²SCAN+rVV10", "program": "dft", "known_error": "In our tests its isomer shifts missed 6 measured ones by 6 mm/s on average, of a range of 92."}, "notes": ["The parameters are for atoms at rest. They are calculated with harder PAW data than usual. Velocities are for the γ ray of 59.54 keV. The coupling is eQVzz, for the ground level's tabulated quadrupole moment Q of +3886 mb (Stone, IAEA, INDC(NDS)-0833, 2021).", "The isomer shift is against NpAl₂, from the density at the nucleus by a straight line that is fitted to the measured shifts of 6 sites. So few sites, of which only one is in a metal, make the known error itself unsure. The one of Np(VI) was missed by 16 mm/s when it was left out of the fit. We haven't compared this nucleus's calculated couplings with measured ones.", "Spin–orbit coupling is left out, which can move the gradients at and beside Np. In our tests it moved some heavy elements' by next to nothing, and Bi's in Bi₂Se₃ by over half.", "The gradients are those of the magnetic state, whose order, uneven filling of the orbitals or slight distortion can give a site a gradient or an asymmetry that the structure's symmetry forbids.", "The remaining notes are on the crystal's structure and ground state.", "A partly filled 5f shell has several states in r²SCAN, and a calculation can end in one that is up to 0.1 eV per atom above the lowest, with another gap and another ranking of the magnetic orders.", "The ground state's moments on neptunium are the spins alone, without the orbital moments that spin–orbit coupling brings. The real moments on neptunium, and their order, may be quite different, or they may vanish.", "r²SCAN puts the filled 5f levels of neptunium too high and the empty ones too low, so the real gap may be much wider than r²SCAN's, as it was by 1.5 to 2 eV in our tests of three dioxides.", "With spin–orbit coupling a gap in r²SCAN+rVV10 is usually too narrow, so it needn't be nearer the real one than the gap without.", "r²SCAN+rVV10 can choose the wrong magnetic order, or give one to a crystal that really has none."], "caution": "The crystal's structure or ground state is in some doubt; see the notes after the results.", "structure": {"cell": {"a": 4.128, "b": 12.625, "c": 9.15}, "sites": [["Np", "4c", 0, 0.2415, 0.25], ["Br", "4c", 0, 0.5786, 0.25], ["Br", "8f", 0, 0.1449, 0.565]], "relaxed_in": "r²SCAN+rVV10", "starting_structure": "a calculated one from the Materials Project"}, "values": {"sites": {"Np": {"isomer_shift_mm_per_s": 31, "quadrupole_coupling_mm_per_s": null}}}, "ground_state": {"method": "r²SCAN+rVV10", "program": "dft", "energy_above_hull_meV_per_atom": 8, "magnetic_order": "antiferromagnetic"}, "notes_on_the_results": {"notes": ["At Np the calculation gives a quadrupole coupling eQVzz of −28.76 mm/s, from Vzz = −14.7 along a and η = 0.38, with Vzz in 10²¹ V/m².", "No quadrupole coupling is given as a value, since the f shell may be partly filled, and this calculation can't be relied on for which of its orbitals are filled.", "No hyperfine field is given, since at Np it usually comes mostly from the 5f electrons' orbital moment, which needs spin–orbit coupling.", "The remaining notes are on the crystal's structure and ground state.", "The crystal lies 8 meV per atom above another structure of this formula, a measured one (COD 1536873) in space group P6_3/m.", "In its magnetic order, a distortion shifts atoms by up to 0.02 Å, which is averaged out in the structure that is given."]}, "run_times": {"this_property": ["r²SCAN+rVV10 single point with electric field gradients (16 atoms, 80 k-points, spin-polarised, 800 eV cutoff): 3.9 min on 16 vCPUs (AMD EPYC)."]}}